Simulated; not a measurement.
{"formula": "SnBiSb2", "space_group": "P4/mmm", "property": "orbital make-up of the electronic states", "method": {"name": "r²SCAN+rVV10, with Löwdin's projections of the states", "program": "our DFT code", "known_error": "In our tests on 61 crystals, our DFT code and VASP agreed within 0.05 eV on a centre and 1 point on a share nine times in ten, but another choice of orbitals often changes a share by 10 to 60% of itself, and typically moves a centre by 0.1 eV, or by 0.3 for an early metal's d and 0.7 for a metal's p."}, "notes": ["Our DFT code projects the states on free atoms' orbitals, made orthogonal by Löwdin's method, and our own script averages over energy, so counts and shares are approximate.", "A shell's centre is the mean energy of the middle 80% of its filled states, over all its element's atoms, and its marks are the means around their 10% and 90% points. Its count includes its share of the bonds, so a formally empty shell has one too.", "Energies are from the Fermi level, and states are counted down to −17 eV. A shell may have gaps between its marks, so its centre is a mean and needn't be a level. Weight in a distant band can pull a mark far out, and the centre too.", "Densities of states are of both spins, and are converged to about 5%, except beside narrow peaks and in dips. Those at the Fermi level are averaged over about 0.1 eV, so beside a steep edge they take in its tail.", "The rest of the states lies in shells that aren't named, such as most elements' outer s, or in no orbital, as between the atoms.", "These states are calculated without spin–orbit coupling, which would split Bi 6p, Sb 5p and Sn 5p."], "structure": {"cell": {"a": 4.396, "c": 6.226}, "sites": [["Sn", "1a", 0, 0, 0], ["Bi", "1d", 0.5, 0.5, 0.5], ["Sb", "1b", 0, 0, 0.5], ["Sb", "1c", 0.5, 0.5, 0]], "relaxed_in": "r²SCAN+rVV10", "starting_structure": "a calculated one from the Alexandria database"}, "values": {"filled_shells": {"Sn 5s": {"electrons_per_atom": 1.6, "centre_eV": -6.9, "lower_mark_eV": -10.1, "upper_mark_eV": -2.3}, "Sn 5p": {"electrons_per_atom": 2.3, "centre_eV": -3.34, "lower_mark_eV": null, "upper_mark_eV": -0.8}, "Bi 6s": {"electrons_per_atom": 1.9, "centre_eV": -11.06, "lower_mark_eV": -12.7, "upper_mark_eV": -5.1}, "Bi 6p": {"electrons_per_atom": 2.9, "centre_eV": -3.42, "lower_mark_eV": -8.6, "upper_mark_eV": -1.0}, "Sb 5s": {"electrons_per_atom": 1.7, "centre_eV": -9.07, "lower_mark_eV": -11.5, "upper_mark_eV": -4.3}, "Sb 5p": {"electrons_per_atom": 3.3, "centre_eV": -2.77, "lower_mark_eV": -7.2, "upper_mark_eV": -0.6}}, "states_at_the_fermi_level_per_eV_per_atom": 0.52, "mean_states_per_eV_per_atom_in_ranges_from_the_fermi_level": {"−1.5 to 0 eV": 0.54, "−0.3 to 0 eV": 0.38, "0 to 0.3 eV": 0.6, "0 to 1.5 eV": 0.43}, "shares_at_the_fermi_level_percent": {"Sb 5p": 49, "Bi 6p": 19, "Sn 5p": 15, "Sn 5s": 9, "Sb 5s": 4, "Bi 6s": 2, "the rest": 3}, "states_at_the_fermi_level_per_eV_per_atom_of_its_element": {"Sn 5s": 0.18, "Sn 5p": 0.3, "Bi 6s": 0.048, "Bi 6p": 0.39, "Sb 5s": 0.04, "Sb 5p": 0.51}}, "ground_state": {"method": "r²SCAN+rVV10", "program": "our DFT code", "energy_above_hull_meV_per_atom": 42, "magnetic_order": "none"}, "notes_on_the_results": {"notes": ["Part of Sn 5p lies far down, among the s bands, which pull its lower mark down to −9.4 eV, so that isn't given as a value.", "Within 1.5 eV of the Fermi level the density of states, per eV and atom and averaged over about 0.1 eV, is highest (0.64) at the lower end of that range. Within 1.5 eV of the Fermi level it is lowest (0.20) at +0.65 eV."]}, "run_times": {"this_property": ["Our DFT code, r²SCAN+rVV10 single point with density of states (4 atoms, 384 k-points, 2,475-point k-mesh for the density of states): 45 s on 4 vCPUs (Intel Xeon)."]}}